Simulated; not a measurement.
{"formula": "GdFeO3", "space_group": "Pnma", "property": "the electronic and static permittivities, Born charges and optical vibrations at Γ", "method": {"name": "the dielectric response, starting from the crystal as relaxed in PBE", "program": "our DFT code", "run_in": "PBE", "as_run": ["Our DFT code calculated the response to a field and the vibrations at Γ by perturbation theory in PBE, for the relaxed crystal, in its magnetic order and averaged over that order's domains."], "by_quantity": ["birefringence: PBE, of the electrons alone, at long wavelengths; in size", "refractive index: PBE, of the electrons alone, at long wavelengths"], "in_general": "Perturbation theory gives the electronic permittivity and, except in most magnets, the Born charges. Where it can't take the ground state's functional, another stands in. Harmonic vibrations give the ions' part. Against measurements, r²SCAN's electronic permittivity was typically 5% off (HSE06's 2%), at worst 31% high or 66% low, and the top frequency 3%. Across 120 crystals, r²SCAN's static permittivity was typically 4% off below 20, and 21% above. Our DFT code gives the electrons' response and force constants. A repeat uses VASP. Our own scripts take slopes where runs give only forces or Berry phases, impose symmetry and sum rules, find the modes, and apply Gonze and Lee's formulas.", "caveats": ["In our tests r²SCAN's ε∞ was 7% above measurement in GaAs, but 29% in Cu₂O, whose band edge has d states."]}, "notes": ["Our DFT code calculated the response to a field and the vibrations at Γ by perturbation theory in PBE, for the relaxed crystal, in its magnetic order and averaged over that order's domains."], "caution": "Some of these results are doubtful; see the notes after them.", "structure": {"cell": {"a": 5.678, "b": 7.693, "c": 5.351}, "sites": [["Gd", "4c", 0.0682, 0.25, 0.4817], ["Fe", "4a", 0, 0, 0], ["O", "4c", 0.4645, 0.25, 0.6059], ["O", "8d", 0.1963, 0.5547, 0.6961]], "relaxed_in": "PBE", "starting_structure": "a measured one from the Crystallography Open Database"}, "values": {"electronic_permittivity": 11.46, "static_permittivity": 59.8, "refractive_index": 3.385, "birefringence": 0.168, "lowest_optical_vibration_at_Γ_in_cm⁻¹": 70, "highest_vibration_at_Γ_without_the_longitudinal_shift_in_cm⁻¹": 542, "highest_vibration_at_Γ_with_the_longitudinal_shift_in_cm⁻¹": 542}, "notes_on_the_results": {"notes": ["Electronic permittivity ε∞, with the ions held: 11.94 along a, 11.62 along b and 10.81 along c, with a mean of 11.46. Well below the gap and above the vibrations, the mean gives a refractive index of 3.385, and the birefringence is 0.168. In PBE, whose gaps are usually too narrow, the least direct gap is only 0.61 eV, so the index and the figures that follow from it may be too large. In our tests r²SCAN's ε∞ was 7% above measurement in GaAs, but 29% in Cu₂O, whose band edge has d states.", "Born charges in e, as means over directions: Gd +4.06, Fe +5.04, O1 −3.05 (principal values −3.91, −3.06 and −2.18), O2 −3.03 (principal values −4.00, −2.64 and −2.44).", "Static permittivity, with the ions free and the cell held: 62.4 along a, 59.3 along b and 57.7 along c, with a mean of 59.8. Of the 48.3 that the ions add to the mean, 9.84 comes from the vibration at 178 cm⁻¹ (kinetic energy 54% Fe and 39% O), 9.17 from that at 194 cm⁻¹ (71% O, 17% Gd and 12% Fe) and 7.19 from that at 141 cm⁻¹ (56% O and 37% Fe). The lowest vibration that adds 0.1 or more is at 86 cm⁻¹ (72% Gd and 25% Fe), and adds 1.03. The polar vibrations' mean frequency, weighted by what each adds and taken over inverse squares, is 174 cm⁻¹.", "Optical vibrations at Γ, without the longitudinal shift, run from 70 to 542 cm⁻¹, and number 57. The lowest one's kinetic energy is 82% Gd, and the highest one's 100% O. With the field that a long polar wave brings, the polar vibrations reach 528 cm⁻¹ at most, so the highest frequency is still the 542 of one that isn't polar."], "on_the_method": {"caveats": ["In PBE, whose gaps are usually too narrow, the least direct gap is only 0.61 eV, so the index and the figures that follow from it may be too large."]}}, "run_times": {"this_calculation": ["Our DFT code, PBE DFPT Γ-point phonons, permittivity and Born charges with their ground state (20 atoms, 180 k-points, 960-point k-mesh for the field's response in a reduced basis, spin-polarised): 30 min on 32 vCPUs (AMD EPYC)."]}}